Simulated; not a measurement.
{"formula": "Mg2CuIn", "space_group": "Amm2", "property": "electric field gradients and quadrupole couplings", "method": {"name": "r²SCAN", "program": "dft", "known_error": "In our tests on 74 crystals, 83 quadrupole couplings of various elements lay typically 10% from the measured ones, and within 25% four times in five, though small ones can be far off."}, "notes": ["The gradients are for atoms at rest. Vzz is the tensor's principal value of largest size. A coupling is the size of eQVzz/h, for the isotope's tabulated quadrupole moment Q (Stone, IAEA, INDC(NDS)-0833, 2021). A site's number counts its element's sites in the structure's order.", "Spin–orbit coupling is left out, which can move the gradients at and beside In. In our tests it moved some heavy elements' by next to nothing, and Bi's in Bi₂Se₃ by over half."], "caution": "Some of these results are doubtful; see the notes after them.", "structure": {"cell": {"a": 4.425, "b": 3.225, "c": 10.819}, "sites": [["Mg", "2a", 0, 0, 0], ["Mg", "2b", 0.5, 0, 0.3372], ["Cu", "2a", 0, 0, 0.7472], ["In", "2b", 0.5, 0, 0.6099]], "relaxed_in": "r²SCAN", "starting_structure": "a calculated one from the Alexandria database"}, "values": {"sites": {"Mg1": {"Vzz_1e21_V_per_m2": -0.55, "asymmetry": 0.45, "isotope": "25Mg", "quadrupole_coupling_size_MHz": 2.63, "highest_NQR_line_MHz": 0.762}, "Mg2": {"Vzz_1e21_V_per_m2": -0.2, "asymmetry": 0.02, "isotope": "25Mg", "quadrupole_coupling_size_MHz": 0.983, "highest_NQR_line_MHz": 0.295}, "Cu": {"Vzz_1e21_V_per_m2": 1.4, "asymmetry": 0.99, "isotope": "63Cu", "quadrupole_coupling_size_MHz": 7.43, "highest_NQR_line_MHz": 4.28}, "In": {"Vzz_1e21_V_per_m2": 13.7, "asymmetry": 0.3, "isotope": "115In", "quadrupole_coupling_size_MHz": 256, "highest_NQR_line_MHz": 42.4}}}, "ground_state": {"method": "r²SCAN", "program": "dft", "energy_above_hull_meV_per_atom": 79, "magnetic_order": "none"}, "notes_on_the_results": {"notes": ["By Löwdin's projections, Cu's d orbitals hold 9.83 electrons, and dxy + dx²−y² − (dxz + dyz)/2 − dz² is −0.04, with z along the axis of Vzz. These counts move charge from anions to cations, so they compare only between sites with like neighbours, and to about 0.03 electron. A positive imbalance makes Vzz more positive, but uneven p orbitals, which aren't counted, often outweigh it.", "At Mg1, Mg2 and In, a coarser mesh of k-points may change the gradient by up to a quarter, or by 0.04 × 10²¹ V/m² where it is small.", "Where the asymmetry is near 1, Vzz's sign and axis say little."]}, "run_times": {"this_property": ["r²SCAN single point with electric field gradients, 2 runs (4 atoms): 24 s (5,400 k-points) and 46 s (13,182 k-points) on 16 vCPUs (Intel Xeon).", "r²SCAN single point (4 atoms, 3,000 k-points): 58 s on 4 vCPUs (Intel Xeon).", "Together these used 23 vCPU-minutes."]}}